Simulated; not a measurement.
{"formula": "LiN3", "space_group": "C2/m", "property": "relaxed structure and ground state", "method": {"name": "PBE", "program": "dft", "in_general": "The crystal is relaxed with density functional theory in a plane-wave PAW code, using PBE, a GGA functional, with spin. DFT starts from a learned potential's guess (PET-MAD or PET-OMat) where that lies near the starting structure, and from the starting structure too where the guess goes far. A few collinear magnetic orders are tried wherever a moment survives, and the relaxation keeps the starting symmetry unless such an order lowers it. All this is at 0 K, for perfectly ordered crystals, without zero-point energy, spin–orbit coupling, a Hubbard U or long-range dispersion forces."}, "structure": {"cell": {"a": 5.697, "b": 3.363, "c": 5.012, "beta": 108.13}, "sites": [["Li", "2a", 0, 0, 0], ["N", "2d", 0, 0.5, 0.5], ["N", "4i", 0.3964, 0, 0.2561]], "relaxed_in": "PBE", "starting_structure": "a calculated one from the Materials Project", "before_relaxation": {"space_group": "C2/m", "cell": {"a": 5.503, "b": 3.269, "c": 4.84, "beta": 104.78}, "sites": [["Li", "2a", 0, 0, 0], ["N", "2d", 0, 0.5, 0.5], ["N", "4i", 0.3846, 0, 0.2592]]}}, "values": {"volume_Å3_per_atom": 11.41, "density_g_per_cm3": 1.78, "formation_energy_eV_per_atom": -0.104, "band_gap_eV": 3.64, "least_direct_gap_eV": 4.15, "magnetic_order": "none"}, "notes_on_the_results": {"notes": ["Relaxed LiN₃: space group C2/m, 4 atoms in the primitive cell, 11.41 Å³ per atom, 1.78 g/cm³", "Neighbours: Li has 6 N (2 at 2.22 and 4 at 2.30 Å) [LiN₆ octahedron, angles 86 to 94°]. N1 has 2 N at 1.18 Å (180° apart). N2 has 1 N at 1.18 Å and 3 Li (1 at 2.22 and 2 at 2.30 Å). The shortest Li–Li distance is 3.31 Å.", "Formation energy: −0.104 eV per atom, from bcc Li (space group Im-3m) and N₂ molecules.", "Magnetism: no moments survive from a start with parallel spins.", "Band gap (PBE): 3.64 eV, indirect, from the zone-boundary point k = (0, 0, 0.5) to the zone-boundary point k = (1, 0, −0.5). The least direct gap is 4.15 eV, at the zone-boundary point k = (0.5, 0.5, −0.5). Here k is in the reciprocal axes of the conventional cell."]}, "run_times": {"this_calculation": ["PBE single point, 2 runs (4 atoms): 3 s (196 k-points, spin-polarised) and 4 s (847 k-points) on 4 vCPUs (AMD EPYC).", "PBE relaxation (4 atoms, 196 k-points, 9 steps): 5 s on 4 vCPUs (AMD EPYC).", "PBE single point with band energies, 3 runs (4 atoms, 196 k-points): from 3 s (bands at 37 k-points) to 5 s (bands at 358 k-points) on 4 vCPUs (AMD EPYC), summing to 12 s.", "Together these used 96 vCPU-seconds."]}}